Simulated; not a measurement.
{"formula": "WMn2Pd9", "space_group": "P4/mmm", "property": "electric field gradients and quadrupole couplings", "method": {"name": "r²SCAN", "program": "our DFT code", "known_error": "In our tests on 74 crystals, none a known magnet or with a U, 83 quadrupole couplings lay typically 10% from the measured ones, but small ones can be far off, and in four salts with nearly degenerate d orbitals Fe's Mössbauer splittings were mostly 1.6 to 3 times too large."}, "notes": ["The gradients are for atoms at rest. Vzz is the tensor's principal value of largest size. A coupling is the size of eQVzz/h, for the isotope's tabulated quadrupole moment Q (Stone, IAEA, INDC(NDS)-0833, 2021). A site's number counts its element's sites in the structure's order.", "Spin–orbit coupling is left out, which can move the gradients at and beside W. In our tests it moved some heavy elements' by next to nothing, and Bi's in Bi₂Se₃ by over half.", "We haven't compared a gradient at W with measurement, so the known error doesn't cover it.", "The gradients are those of the magnetic state, whose order, uneven filling of the orbitals or slight distortion can give a site a gradient or an asymmetry that the structure's symmetry forbids. Where it makes a site's atoms differ, the largest is given. An NQR line leaves out the hyperfine field of that order, which would split it.", "The remaining notes are on the crystal's structure and ground state.", "r²SCAN can give a metal moments that are too large, or that the real one lacks, and can choose the wrong order."], "caution": "Some of these results are doubtful; see the notes after them.", "values": {"sites": {"W": {"Vzz_1e21_V_per_m2": -0.43, "asymmetry": 0.0}, "Mn": {"Vzz_1e21_V_per_m2": 0.53, "asymmetry": 0.0, "Vzz_axis": "along c", "isotope": "55Mn", "quadrupole_coupling_size_MHz": 4.21, "highest_NQR_line_MHz": 1.26}, "Pd1": {"Vzz_1e21_V_per_m2": -8.23, "asymmetry": 0.0, "isotope": "105Pd", "quadrupole_coupling_size_MHz": 131, "highest_NQR_line_MHz": 39.4}, "Pd2": {"Vzz_1e21_V_per_m2": 3.12, "asymmetry": 0.6, "isotope": "105Pd", "quadrupole_coupling_size_MHz": 49.8, "highest_NQR_line_MHz": 14.1}, "Pd3": {"Vzz_1e21_V_per_m2": -3.93, "asymmetry": 0.0, "isotope": "105Pd", "quadrupole_coupling_size_MHz": 62.7, "highest_NQR_line_MHz": 18.8}, "Pd4": {"Vzz_1e21_V_per_m2": -6.66, "asymmetry": 0.23, "isotope": "105Pd", "quadrupole_coupling_size_MHz": 106, "highest_NQR_line_MHz": 31.6}}}, "structure": {"cell": {"a": 3.892, "c": 11.808}, "sites": [["W", "1a", 0, 0, 0], ["Mn", "2g", 0, 0, 0.3384], ["Pd", "1c", 0.5, 0.5, 0], ["Pd", "2e", 0, 0.5, 0.5], ["Pd", "2h", 0.5, 0.5, 0.3297], ["Pd", "4i", 0, 0.5, 0.1599]], "relaxed_in": "r²SCAN", "starting_structure": "a calculated one from the Alexandria database"}, "ground_state": {"method": "r²SCAN", "program": "our DFT code", "energy_above_hull_meV_per_atom": 15, "magnetic_order": "antiferromagnetic"}, "notes_on_the_results": {"notes": ["By Löwdin's projections, Mn's d orbitals hold 5.40 electrons, and dxy + dx²−y² − (dxz + dyz)/2 − dz² is 0.00, with z along the axis of Vzz. These counts move charge from anions to cations, so they compare only between sites with like neighbours, and to about 0.03 electron. A positive imbalance makes Vzz more positive, but uneven p orbitals, which aren't counted, often outweigh it.", "The gradient at Pd1, Pd2, Pd3 and Pd4 is what is left of large parts that cancel. In our repeats of gradients over 0.3 × 10²¹ V/m² that passed our other checks, our DFT code's and VASP's sizes differed by over a quarter at 3 of 36 sites of Pd and 12 of 55 of Pt.", "At W, Pd1, Pd2, Pd3 and Pd4, a coarser mesh of k-points may change the gradient by up to a quarter, or by 0.04 × 10²¹ V/m² where it is small."]}, "run_times": {"this_property": ["Our DFT code, r²SCAN single point with electric field gradients, 2 runs (24 atoms, spin-polarised): 54 s (324 k-points) and 69 s (512 k-points) on 16 vCPUs (AMD EPYC).", "Our DFT code, r²SCAN single point (24 atoms, 324 k-points, spin-polarised): 64 s on 16 vCPUs (AMD EPYC).", "Together these used 50 vCPU-minutes."]}}